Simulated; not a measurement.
{"formula": "Zr3SiO8", "space_group": "I-42m", "property": "point defect", "of": {"defect": "Cl on O's site", "site": ["O", "8i", 0.201, 0.201, 0.4161]}, "method": {"name": "HSE06 supercell at one k-point, with the atoms held where r²SCAN left them after a search in PBEsol, and corrected for its size", "program": "VASP 6.6.1, with our DFT code for the band gap and the permittivities, and pydefect 0.10.1 for the correction", "known_error": "Twenty donors' levels were 0.13 eV from measured ones on average, but the eight deeper than 0.1 eV were 0.3 off and the worst 1.2."}, "notes": ["Only the nearest neighbours are listed, so longer bonds may be left out.", "The remaining notes are on the crystal's structure and ground state.", "The gap in r²SCAN is typically 20 to 30% too narrow, by our tests."], "caution": "Some of these results are doubtful; see the notes after them.", "values": {"host_band_gap_eV": 5.66, "stable_charges": [1, 0], "further_charges_may_be_stable": true, "transition_levels": [{"charges": "+1/0", "above_valence_band_eV": null, "below_conduction_band_eV": null}]}, "structure": {"cell": {"a": 4.966, "c": 10.455}, "sites": [["Zr", "2a", 0, 0, 0], ["Zr", "4d", 0, 0.5, 0.25], ["Si", "2b", 0, 0, 0.5], ["O", "8i", 0.1893, 0.1893, 0.1613], ["O", "8i", 0.201, 0.201, 0.4161]], "relaxed_in": "r²SCAN", "starting_structure": "a calculated one from the Open Quantum Materials Database"}, "ground_state": {"method": "r²SCAN", "program": "our DFT code", "energy_above_hull_meV_per_atom": 47, "magnetic_order": "none"}, "notes_on_the_results": {"notes": ["Charges from +1 to −1 were calculated, in a supercell of 96 atoms whose images lie 9.9 Å apart. There, at one mean-value k-point, away from Γ, VASP relaxed eight defect structures with PBEsol, and then, with r²SCAN, the best at each charge that the defect held. A relaxation stops, often at its first step in the second functional, once it is predicted to gain under 4 meV more in the first or 8 meV in the second, and that gain is counted. One that runs out of steps may have up to 50 meV left. The size correction (after Kumagai and Oba) uses a static permittivity of 16 to 24 by axis. Of two sites it is on the one that is lowest at a charge of +1, by 1.06 eV in PBEsol. Its other charges were started only there, and on another site its levels may differ.", "VASP then ran HSE06 on two of the defect's structures and on the perfect cell, with the atoms held. Those are the states that were stable in r²SCAN or might become so, and the hybrid hasn't tested any other charge. The valence-band top is the perfect cell's highest level, moved by r²SCAN's step from its k-point to the true top, and the gap of 5.7 eV is HSE06's by our DFT code.", "As the Fermi level rises through the gap, the defect's charge goes from +1 to 0. (+1/0) isn't settled: at a charge of 0, the study in r²SCAN, with self-interaction taken out, traps its electron, and the hybrid binds it less than that study does, and by under 0.6 eV if at all, on a structure from that study. It isn't known whether the defect can turn negative.", "Counting from the valence-band top, the study from r²SCAN's energies, in the same gap, has (+1/0) at 4.87 eV. That study's energy at a charge of 0 isn't plain r²SCAN's, whose self-interaction tends to spread a carrier. The trapped electron's energy is taken from its orbital, as calculated in the same structure without that carrier.", "At a charge of +1, it has 1 Si at 2.30 Å, 3 Zr at 2.53 to 2.65 Å and 8 O at 2.70 to 2.76 Å, where O had 1 Si at 1.66 Å, 3 Zr at 2.28 to 2.49 Å and 8 O at 2.61 to 2.72 Å, and one Si atom has moved 0.8 Å away from the defect's site.", "With self-interaction taken out, the study in r²SCAN traps an electron 0.78 eV from the conduction-band bottom, at a charge of 0. Methods can differ by half an eV or more on such a carrier, even on one structure.", "At a charge of −1 the extra electrons spread widely from each of the search's usual starting structures that settled in PBEsol, whose conduction band lies too low. So three distorted starting structures were relaxed again at a k-point where that band lies 0.14 eV higher. None gave a settled structure with those electrons localised in the gap. A DX centre isn't ruled out.", "These further numbers aren't settled. A state at a charge of 0 isn't counted, since a carrier is bound less than in r²SCAN with its self-interaction taken out. If it is counted, then by HSE06's own states, at +1 and 0, (+1/0) lies 0.45 eV below the conduction-band bottom.", "No starting structure put a second electron into the first one's distortion, so a state with two may lie lower than any here, which would deepen its level or add one.", "HSE06 often makes so wide a gap too narrow, by a few tenths of an eV or, in the widest, by over 2 eV, so levels may lie further from one edge or both than is given, and one just inside the true gap may be missed."]}, "run_times": {"this_property": ["Our DFT code, r²SCAN single point (12 atoms, 75 k-points): 5 s on 4 vCPUs (Intel Xeon 6975P-C).", "Our DFT code, HSE06 single point with band energies (12 atoms, 75 k-points, bands at 4 k-points): 84 s on 16 vCPUs (AMD EPYC).", "Our DFT code, r²SCAN single point with band energies (12 atoms, 147 k-points, bands at 4 k-points): 6 s on 4 vCPUs (Intel Xeon 6975P-C).", "Our DFT code, r²SCAN DFPT Γ-point phonons, permittivity and Born charges with their ground state (12 atoms, 75 k-points, further k-points of its own for the field's response): 13 s on 16 vCPUs (AMD EPYC).", "pydefect, finite-size charge corrections, 14 runs: 2 to 6 s each on 4 vCPUs (AMD EPYC), summing to 46 s.", "Its runs, timed or not, include those on the perfect crystal, and the semilocal search for the defect's structures."]}}